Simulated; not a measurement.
{"material": "amorphous SiO₂", "defect": "interstitial H", "method": "These results are calculated by density functional theory, in the hybrid HSE06 unless a key names another functional. The film is modelled by 6 periodic cells, with no surface, which were chosen from 12 for a low energy, a wide gap and few dangling bonds. First the learned potential PET-MAD-S 1.6 quenched them from the melt at about 80 K/ps, with springs to keep hot anions from pairing. r²SCAN then aged each by keeping whichever of over 100 local disturbances lowered it, and r²SCAN+rVV10 relaxed it to zero stress. Plain r²SCAN then relaxed its atoms once more. Each site is a random hollow of a cell. The film only relaxes about the defect, and isn't melted or annealed with it, so an impurity that was there during growth may be bonded otherwise. The search can move the defect by a bond or more, and to another place at each charge. Our plane-wave PAW DFT code relaxed each charge at fixed volume and spin, first in r²SCAN (500 eV) from distorted starts and from the neighbouring charges' structures, and then in HSE06 (450 eV) from the best of those, at the k-point (¼, ¼, ¼), with Γ too for the band edges. Spin–orbit coupling and zero-point motion are left out. Charged cells have Kumagai and Oba's correction, and vertical levels that of Gake et al., both in our own code, with the film's dielectric constants from perturbation theory in r²SCAN, at Γ in one to three of its cells.", "known_error": "In our tests, mostly on vacancies, H and main-group guests in oxides and nitrides, a site's thermodynamic level in HSE06 moved by 0.05 eV in VASP at the same structures (root mean square), by 0.2 in a cell four times as large, and by 0.2 with 60% more starts, which moved a mean of six sites by 0.1. Most hardly moved, and a few by 1 eV or more. Those starts moved HSE06's vertical levels by 0.4 eV, and formation energies in both HSE06 and r²SCAN by 0.2, apart from two sites in Si₃N₄. Where we compared them, HSE06's gaps of such cells lay from about 1.5 eV under measured ones (SiO₂ and AlN) to about 1 over (Nb₂O₅), so whether a level near an edge is in a real film's gap isn't settled.", "check_against_measurements": "In HSE06, eleven vertical levels in amorphous oxides were 0.9 eV from measured absorption, photoemission and detrapping energies (root mean square), which misses our bar of 0.6, though an absorption also has the attraction that these leave out. The error in a change was 1.2 eV, against 2.1 for predicting none. HSE06's thermodynamic levels in two silicate glasses failed against redox potentials in melts: under 80% of pairs were in order, and changes were worse than predicting none. A melt compensates each charge and these cells don't, and the errors follow the defect's charge, by about 1 eV for each unit.", "warnings": ["Some of these results are doubtful; see the notes after them."], "definitions": "A level is the Fermi level at which two relaxed charges are equal in energy, whatever barrier lies between them. A vertical level keeps the atoms of its first charge, and has no attraction between electron and hole. Each method's edges are its own highest filled and lowest empty levels of the same cell with nothing added. They can be tail states, and they and the film's own traps can lie on the miscoordinated atoms that a fast quench leaves. U is the level at which a charge gains an electron less that at which it loses one. It is given only at sites where every carrier is on or beside the defect, so its mean needn't be the difference of the mean levels. A carrier counts as spread if under about half of it lies in a sphere of 15 atoms' volume. So small a cell can't hold a shallow, hydrogen-like state. A state with no unpaired electron is spin-restricted. Each method has its own state of each charge, which is the lowest that it found, except that one with a spread carrier has to be 0.7 eV lower to count, and one with a carrier trapped elsewhere 0.5 eV. Charges that weren't tried can be lower, as the film itself can trap further carriers. A bond is any contact within 0.45 Å of the covalent radii's sum that no third atom bridges at over 80°. Formation energies have the Fermi level at the method's own valence edge, and exchange atoms with H₂ molecules. They leave out what the glass itself gained, where undoing the defect shows a gain.", "charges_tried": ["+1", "0", "−1"], "sites": 12, "levels": [{"charges": "+1/0", "above_valence_edge_in_hse06_ev": {"mean": 5.11, "standard_deviation": 0.2, "sites": 12}, "below_conduction_edge_in_hse06_ev": {"mean": 2.38, "standard_deviation": 0.18, "sites": 12}, "above_valence_edge_by_site_in_hse06_ev": [5.33, 5.12, 5.3, 4.98, 5.01, 4.81, 5.4, 5.19, 5.32, 5.14, 4.83, 4.91], "above_valence_edge_where_all_carriers_are_on_or_beside_the_defect_in_hse06_ev": {"mean": 5.16, "standard_deviation": 0.18, "sites": 10}, "above_valence_edge_in_r2scan_ev": {"mean": 4.12, "standard_deviation": 0.22, "sites": 12}, "notes_on_hse06": ["At 2 of the 12 sites a carrier lies mainly on the film's atoms beyond the defect's first neighbours at charge 0, in a trap that the film has anyway or that the defect made.", "At 1 of the 12 sites the spin changes on the atoms beside the H, and hardly on the H itself."]}, {"charges": "0/−1", "above_valence_edge_in_hse06_ev": {"mean": 4.12, "standard_deviation": 0.43, "sites": 12}, "below_conduction_edge_in_hse06_ev": {"mean": 3.37, "standard_deviation": 0.43, "sites": 12}, "above_valence_edge_by_site_in_hse06_ev": [3.96, 4.08, 3.99, 4.14, 3.83, 3.84, 3.95, 4.4, 3.97, 3.84, 4.04, 5.39], "above_valence_edge_where_all_carriers_are_on_or_beside_the_defect_in_hse06_ev": {"mean": 4.02, "standard_deviation": 0.16, "sites": 10}, "above_valence_edge_in_r2scan_ev": {"mean": 3.24, "standard_deviation": 0.41, "sites": 12}, "notes_on_hse06": ["At 2 of the 12 sites a carrier lies mainly on the film's atoms beyond the defect's first neighbours at charge 0, in a trap that the film has anyway or that the defect made.", "At 1 of the 12 sites the spin changes on the atoms beside the H, and hardly on the H itself."]}, {"charges": "+1/−1", "above_valence_edge_in_hse06_ev": {"mean": 4.62, "standard_deviation": 0.21, "sites": 12}, "below_conduction_edge_in_hse06_ev": {"mean": 2.88, "standard_deviation": 0.2, "sites": 12}, "above_valence_edge_by_site_in_hse06_ev": [4.64, 4.6, 4.65, 4.56, 4.42, 4.33, 4.67, 4.8, 4.65, 4.49, 4.43, 5.15], "above_valence_edge_in_r2scan_ev": {"mean": 3.68, "standard_deviation": 0.2, "sites": 12}}], "vertical_levels": [{"from_charge": "0", "to_charge": "+1", "above_valence_edge_in_hse06_ev": {"mean": -0.92, "standard_deviation": 0.97, "sites": 10}, "below_conduction_edge_in_hse06_ev": {"mean": 8.42, "standard_deviation": 0.98, "sites": 10}, "above_valence_edge_by_site_in_hse06_ev": [-1.17, -1.09, -1.26, -1.46, -1.34, null, -1.06, -0.93, -1.25, -1.47, 1.79, null], "notes_on_hse06": ["At 9 of the 12 sites it lies within the valence band.", "At 2 of the 12 sites there is no value, as a carrier lay away from the defect, the orbital nearest the gap wasn't the defect's, the changed state wasn't found on it, or a calculation failed. The mean leaves such sites out."]}, {"from_charge": "0", "to_charge": "−1", "above_valence_edge_in_hse06_ev": {"mean": 7.3, "standard_deviation": 0.09, "sites": 5}, "below_conduction_edge_in_hse06_ev": {"mean": 0.18, "standard_deviation": 0.09, "sites": 5}, "above_valence_edge_by_site_in_hse06_ev": [null, 7.29, null, null, 7.18, null, null, 7.41, 7.25, null, 7.37, null], "notes_on_hse06": ["At 7 of the 12 sites there is no value, as a carrier lay away from the defect, the orbital nearest the gap wasn't the defect's, the changed state wasn't found on it, or a calculation failed. The mean leaves such sites out."]}, {"from_charge": "−1", "to_charge": "0", "above_valence_edge_in_hse06_ev": {"mean": 1.43, "standard_deviation": 0.16, "sites": 10}, "below_conduction_edge_in_hse06_ev": {"mean": 6.06, "standard_deviation": 0.16, "sites": 10}, "above_valence_edge_by_site_in_hse06_ev": [1.44, null, 1.4, 1.39, 1.4, null, 1.44, 1.58, 1.19, 1.28, 1.42, 1.77], "notes_on_hse06": ["At 2 of the 12 sites there is no value, as a carrier lay away from the defect, the orbital nearest the gap wasn't the defect's, the changed state wasn't found on it, or a calculation failed. The mean leaves such sites out."]}], "u_by_charge_in_hse06_ev": {"0": {"mean": -1.14, "standard_deviation": 0.26, "sites": 10}}, "states_in_hse06": [{"charge": "+1", "sites_by_where_its_carriers_lie": {"on or beside the defect": 12}, "sites_where_it_is_the_lowest_of_the_charges_tried_somewhere_in_the_gap": 12, "sites_by_unpaired_electrons": {"0": 12}, "bonds_of_the_added_H": {"O": {"mean_number": 1.0, "mean_length_angstrom": 0.99}}, "formation_energy_in_hse06_ev": {"mean": -2.94, "standard_deviation": 0.19, "sites": 12}, "formation_energy_in_r2scan_ev": {"mean": -2.0, "standard_deviation": 0.18, "sites": 12}}, {"charge": "0", "sites_by_where_its_carriers_lie": {"on or beside the defect": 10, "some trapped elsewhere in the film": 2}, "sites_where_it_is_the_lowest_of_the_charges_tried_somewhere_in_the_gap": 1, "sites_by_unpaired_electrons": {"1": 12}, "sites_by_element_with_most_spin": {"H": 9, "Si": 3}, "the_guests_spin_and_bonds_are_of": "the 10 of these sites with no carrier elsewhere", "spin_on_the_added_H_where_the_state_has_unpaired_electrons": {"mean": 0.87, "standard_deviation": 0.28, "sites": 10}, "bonds_of_the_added_H": {"O": {"mean_number": 0.1, "mean_length_angstrom": 0.96}}, "formation_energy_in_hse06_ev": {"mean": 2.17, "standard_deviation": 0.26, "sites": 12}, "formation_energy_in_r2scan_ev": {"mean": 2.12, "standard_deviation": 0.26, "sites": 12}}, {"charge": "−1", "sites_where_it_is_the_lowest_of_the_charges_tried_somewhere_in_the_gap": 12, "sites_by_unpaired_electrons": {"0": 12}, "bonds_of_the_added_H": {"Si": {"mean_number": 1.0, "mean_length_angstrom": 1.48}}, "formation_energy_in_hse06_ev": {"mean": 6.29, "standard_deviation": 0.34, "sites": 12}, "formation_energy_in_r2scan_ev": {"mean": 5.36, "standard_deviation": 0.34, "sites": 12}}], "film": {"cells": 6, "atoms_in_a_cell": {"O": 72, "Si": 36}, "atoms_of_all_its_cells_by_number_of_bonds_in_r2scan": {"O": {"2": 432}, "Si": {"4": 216}}, "density_in_r2scan_rvv10_g_per_cm3": 2.26, "static_dielectric_constant_in_r2scan": 3.8, "electronic_dielectric_constant_in_r2scan": 2.14, "gap_in_hse06_ev": 7.49, "gap_in_r2scan_ev": 6.37, "cells_found_to_trap_one_hole_stably_with_nothing_added_in_hse06": "2 of 6", "cells_found_to_trap_one_electron_stably_with_nothing_added_in_hse06": "1 of 6"}, "notes_on_the_results": {"warnings": ["HSE06 often shares a hole between two O in silica, as at five of our six sites of Al there, where spin resonance finds it on one."]}, "run_times": ["a batch of r²SCAN relaxations in our DFT code, 284 runs (108 to 109 atoms): 11 to 1,349 s each on 16 vCPUs (AMD EPYC, Intel Xeon).", "a batch of r²SCAN single points in our DFT code, 6 runs (108 atoms): 9 to 12 s each on 16 vCPUs (AMD EPYC).", "a batch of HSE06 relaxations in our DFT code, 65 runs (2 to 109 atoms): 13 to 1,234 s each on 16 vCPUs (AMD EPYC).", "a batch of HSE06 single points in our DFT code, 17 runs (108 to 109 atoms): 28 to 2,145 s each on 16 vCPUs (AMD EPYC)."]}